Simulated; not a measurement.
{"series": "MoCl4* + SiH3* → MoCl3* + SiH3Cl*, on the clean faces of conductors", "what_changes": "the face", "about": "These values are gathered from the members' own records, and the series may have further members that aren't given here. A pair of members is compared in the methods that have both. The methods disagree on it if two put it in opposite orders, each by more than any stated margin, and it's otherwise too close to tell if one is within that margin. Signs are counted likewise. A percentage is null where the mean size is within the margin. Agreement between methods doesn't show that they're right.", "quantities": [{"quantity": "the reaction's energy, in eV", "methods_and_checks": ["Plane-wave PAW DFT. rev-vdW-DF2 made the structures and vibrations, from starts that learned potentials proposed, and r²SCAN+rVV10, optB88-vdW and RPBE are single points on those structures. optB88-vdW is close kin to rev-vdW-DF2, so their agreement shows little, and RPBE has no dispersion, so it binds large fragments too weakly. A star marks what is adsorbed. Each fragment is alone in its cell on a clean face, where a film that grows is crowded and rough. Energies are electronic, with no zero-point energy unless they say so. Against 9 binding energies of H, O and small molecules on Ru, Rh and Ir, derived from measurements, the mean absolute error was 0.33 eV (29% of the mean size) in rev-vdW-DF2, 0.49 (43%) in r²SCAN+rVV10, 0.33 (29%) in optB88-vdW and 0.29 (25%) in RPBE. In rev-vdW-DF2, all of them were too strong. RPBE's error is mostly that of NH₃ and two alkanes, which it binds too weakly or not at all. In rev-vdW-DF2, 7 differences between them of over 0.2 eV (0.61 on average) were 25% off, and 100% had the right sign. So rev-vdW-DF2 missed our pass mark (0.2 eV and 25%, with differences under 50% off and 85% right in sign). Trends between faces are barely tested. No measured case had a halogen, a precursor or a large ligand, or was on Mo or a compound. In all 26 whole reactions that were checked against tabulated enthalpies (of metal halides, carbonyls and RuO₄), all four methods put the way from the gaseous precursor to the film too far uphill, by a mean 1.6 to 1.9 eV a molecule (47% to 57% of the mean size). Their spread doesn't show this error, and how it's shared among the steps is unknown."], "members": [{"member": "Mo(110)", "rev-vdW-DF2": 1.22, "r²SCAN+rVV10": 1.28, "optB88-vdW": 1.24, "RPBE": 0.76}, {"member": "Mo(111)", "rev-vdW-DF2": -0.07, "r²SCAN+rVV10": 0.08, "optB88-vdW": -0.1, "RPBE": -0.36}, {"member": "Mo₃Si(110)", "rev-vdW-DF2": -0.54, "r²SCAN+rVV10": -0.55, "optB88-vdW": -0.53, "RPBE": -0.66}, {"member": "Mo₅Si₃(110)", "note": "MoCl4* is 0.79 eV higher in rev-vdW-DF2 in the lowest pose found with no bond past the usual limit.", "rev-vdW-DF2": -0.49, "r²SCAN+rVV10": -0.57, "optB88-vdW": -0.44, "RPBE": -0.62}, {"member": "hexagonal MoSi₂(10-11)", "note": "SiH3Cl* is taken as it lands from the gas, with no full bond from its Si to the slab. A form with one may be much lower, and may be the one in which it lands on another face. MoCl4* moves an atom of the slab by 0.96 Å, so it doesn't simply lie on the face as that was cut. MoCl3* moves an atom of the slab by 0.91 Å, so it doesn't simply lie on the face as that was cut.", "rev-vdW-DF2": -0.03, "r²SCAN+rVV10": 0.2, "optB88-vdW": -0.21, "RPBE": -0.28}, {"member": "tetragonal MoSi₂(110)", "rev-vdW-DF2": 0.5, "r²SCAN+rVV10": 0.42, "optB88-vdW": 0.48, "RPBE": 0.38}, {"member": "tetragonal MoSi₂(112)", "note": "SiH3Cl* is taken as it lands from the gas, with no full bond from its Si to the slab. A form with one may be much lower, and may be the one in which it lands on another face.", "rev-vdW-DF2": -0.93, "r²SCAN+rVV10": -0.85, "optB88-vdW": -0.81, "RPBE": -1.07}], "agreement": {"margin": 0.05, "all methods but RPBE": {"on_each_member's_sign": {"agree": 5, "disagree": 2}, "on_each_pair's_order": {"agree": 19, "disagree": 1, "too_close_to_tell": 1}}, "all methods": {"on_each_member's_sign": {"agree": 5, "disagree": 2}, "on_each_pair's_order": {"agree": 19, "disagree": 1, "too_close_to_tell": 1}}, "r²SCAN+rVV10 against rev-vdW-DF2": {"on_each_member's_sign": {"agree": 5, "disagree": 1, "too_close_to_tell": 1}, "on_each_pair's_order": {"agree": 19, "disagree": 0, "too_close_to_tell": 2}, "mean_difference": 0.05, "mean_absolute_difference_as_percent_of_the_mean_size": 18.3, "mean_absolute_difference_in_changes_between_members_as_percent_of_their_mean_size": 16.5}, "optB88-vdW against rev-vdW-DF2": {"on_each_member's_sign": {"agree": 6, "disagree": 0, "too_close_to_tell": 1}, "on_each_pair's_order": {"agree": 19, "disagree": 0, "too_close_to_tell": 2}, "mean_difference": -0.00429, "mean_absolute_difference_as_percent_of_the_mean_size": 11.4, "mean_absolute_difference_in_changes_between_members_as_percent_of_their_mean_size": 12.2}, "RPBE against rev-vdW-DF2": {"on_each_member's_sign": {"agree": 6, "disagree": 0, "too_close_to_tell": 1}, "on_each_pair's_order": {"agree": 19, "disagree": 0, "too_close_to_tell": 2}, "mean_difference": -0.216, "mean_absolute_difference_as_percent_of_the_mean_size": 39.9, "mean_absolute_difference_in_changes_between_members_as_percent_of_their_mean_size": 16.5}}}, {"quantity": "the barrier, as the rise from the reactants to the highest of them, the top and the products, in eV", "methods_and_checks": ["Plane-wave PAW DFT. rev-vdW-DF2 made the structures and vibrations, from starts that learned potentials proposed, and r²SCAN+rVV10, optB88-vdW and RPBE are single points on those structures. optB88-vdW is close kin to rev-vdW-DF2, so their agreement shows little, and RPBE has no dispersion, so it binds large fragments too weakly. A star marks what is adsorbed. Each fragment is alone in its cell on a clean face, where a film that grows is crowded and rough. Energies are electronic, with no zero-point energy unless they say so. Against 15 barriers of small molecules on Ru, Rh, Ir and NiAl, derived from measurements (three are those of functionals that match molecular beams, one of them RPBE), the mean absolute error was 0.41 eV (46% of the mean size) in rev-vdW-DF2, 0.50 (55%) in r²SCAN+rVV10, 0.35 (39%) in optB88-vdW and 0.16 (18%) in RPBE. On average rev-vdW-DF2 put the 7 from the gas 0.56 eV (77%) too low, the 5 splittings on the surface 0.29 eV (31%) too low and the 3 recombinations 0.28 eV (22%) too high. In rev-vdW-DF2, 29 differences between them of over 0.2 eV (0.87 on average) were 58% off, and 86% had the right sign. So rev-vdW-DF2 missed our pass mark (0.2 eV and 25%, with differences under 50% off and 85% right in sign). RPBE met it. Trends between faces are barely tested. No measured case had a halogen, a precursor or a large ligand, or was on Mo or a silicide. In all 26 whole reactions that were checked against tabulated enthalpies (of metal halides, carbonyls and RuO₄), all four methods put the way from the gaseous precursor to the film too far uphill, by a mean 1.6 to 1.9 eV a molecule (47% to 57% of the mean size). Their spread doesn't show this error, and how it's shared among the steps is unknown."], "members": [{"member": "Mo₃Si(110)", "rev-vdW-DF2": 0.74, "r²SCAN+rVV10": 0.76, "RPBE": 0.62}, {"member": "Mo₅Si₃(110)", "note": "MoCl4* is 0.79 eV higher in rev-vdW-DF2 in the lowest pose found with no bond past the usual limit. ", "rev-vdW-DF2": 1.38, "r²SCAN+rVV10": 1.35, "optB88-vdW": 1.35, "RPBE": 1.28}, {"member": "hexagonal MoSi₂(10-11)", "note": "Further bonds part past its top. SiH3Cl* is taken as it lands from the gas, with no full bond from its Si to the slab. A form with one may be much lower, and may be the one in which it lands on another face. MoCl4* moves an atom of the slab by 0.96 Å, so it doesn't simply lie on the face as that was cut. MoCl3* moves an atom of the slab by 0.91 Å, so it doesn't simply lie on the face as that was cut. ", "r²SCAN+rVV10": 1.91, "optB88-vdW": 1.5}, {"member": "tetragonal MoSi₂(110)", "rev-vdW-DF2": 0.82, "r²SCAN+rVV10": 0.82, "optB88-vdW": 0.78, "RPBE": 0.81}, {"member": "tetragonal MoSi₂(112)", "note": "Further bonds part past its top. SiH3Cl* is taken as it lands from the gas, with no full bond from its Si to the slab. A form with one may be much lower, and may be the one in which it lands on another face.", "r²SCAN+rVV10": 0.68, "optB88-vdW": 0.77, "RPBE": 0.9}]}]}